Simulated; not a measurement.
{"formula": "C9H7N3O", "space_group": "C2/c", "property": "band gap", "method": {"name": "HSE06, without phonons or spin–orbit coupling, but for the values that name the coupling", "program": "dft", "known_error": ""}, "notes": ["Coordinates of k are in the reciprocal axes of the conventional cell."], "structure": {"cell": {"a": 20.515, "b": 6.821, "c": 12.095, "beta": 116.53}, "sites": [["C", "8f", 0.0818, 0.1162, 0.2051], ["C", "8f", 0.1027, 0.1541, 0.1124], ["C", "8f", 0.1068, 0.3919, 0.7851], ["C", "8f", 0.1377, 0.3557, 0.5918], ["C", "8f", 0.1344, 0.0791, 0.3252], ["C", "8f", 0.1758, 0.155, 0.1393], ["C", "8f", 0.1939, 0.3793, 0.7147], ["C", "8f", 0.2079, 0.081, 0.3532], ["C", "8f", 0.2291, 0.1186, 0.26], ["H", "8f", 0.0008, 0.3919, 0.6453], ["H", "8f", 0.0244, 0.117, 0.1827], ["H", "8f", 0.062, 0.1859, 0.0195], ["H", "8f", 0.1182, 0.0453, 0.3969], ["H", "8f", 0.1488, 0.3379, 0.5132], ["H", "8f", 0.1924, 0.1882, 0.0679], ["H", "8f", 0.2479, 0.0464, 0.4467], ["O", "8f", 0.0874, 0.3941, 0.8684], ["N", "8f", 0.0551, 0.3835, 0.6634], ["N", "8f", 0.0691, 0.361, 0.5674], ["N", "8f", 0.1782, 0.6021, 0.3085]], "relaxed_in": "r²SCAN+rVV10", "starting_structure": "a measured one from the Crystallography Open Database"}, "values": {"band_gap_eV": 3.59, "gap_type": "direct", "valence_top_at": "zone-boundary point k = (1, 0, 0)", "conduction_bottom_at": "zone-boundary point k = (1, 0, 0)", "least_direct_gap_eV": 3.59, "band_gap_with_spin_orbit_eV": 3.59}, "ground_state": {"method": "r²SCAN+rVV10", "program": "dft", "energy_above_hull_meV_per_atom": 250, "band_gap_eV": 2.68, "magnetic_order": "none"}, "notes_on_the_results": {"notes": ["Spin–orbit coupling doesn't change the gap in r²SCAN on this structure, and so is taken not to change HSE06's."]}, "run_times": {"this_property": ["HSE06 single point with band energies (80 atoms, 16 k-points, bands at 5 k-points): 55 s on 32 vCPUs (Intel Xeon).", "r²SCAN single point, 2 runs (80 atoms): 13 s (16 k-points) and 27 s (60 k-points) on 16 vCPUs (Intel Xeon).", "r²SCAN single point with band energies, 2 runs (80 atoms, 16 k-points): 15 s (bands at 16 k-points) and 24 s (bands at 51 k-points) on 16 vCPUs (Intel Xeon).", "r²SCAN+SOC single point with band energies (80 atoms, 16 k-points, with a search for the band edges over many further k-points): 63 s on 16 vCPUs (Intel Xeon).", "Together these used 67 vCPU-minutes.", "Of these, the runs added for a study of the band edges with spin–orbit coupling (methods run: r²SCAN, r²SCAN+SOC) used 38 vCPU-minutes.", "A calculation may also rest on runs that weren't added for it."]}}